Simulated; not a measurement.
{"formula": "Sr2HoCu2GaO7", "space_group": "Ima2", "property": "altermagnetism and spin splitting", "method": {"name": "r²SCAN+U (U = 3 eV on Cu)", "program": "our DFT code", "known_error": "Its classing of a given order agreed with a second analysis for all 137 antiferromagnets in our tests, and r²SCAN overstated the largest splitting by 40% in the one metal that we set against photoemission (Yang et al., arXiv:2405.12575)."}, "notes": ["These values belong to the calculated collinear order, which may well not be the real one, and another order would have others.", "The class leaves out the moments of the 4f electrons that are held in the core, and so holds only while those have no order of their own.", "The remaining notes are on the crystal's structure and ground state.", "Ho is calculated as trivalent, with its 4f electrons held in the core, so their moment and levels are left out. Its PAW file is pslibrary's, regenerated with an added f projector that was set by agreement with VASP.", "In our tests on ten oxides and oxychlorides of divalent Cu, the gap in r²SCAN with a U missed measured ones by 0.4 eV on average, and was from 1.0 too narrow to 0.4 too wide.", "r²SCAN+U can choose the wrong magnetic order, or give one to a crystal that really has none."], "caution": "Some of these results are doubtful; see the notes after them.", "values": {"is_altermagnet_without_4f_moments": true, "largest_spin_moment_within_a_sphere_without_4f_moments_μB": 0.59, "wave_type": "d", "mean_splitting_in_the_top_1_eV_of_filled_states_eV": 0.007, "mean_splitting_in_the_bottom_1_eV_of_empty_states_eV": 0.003, "largest_splitting_in_those_filled_states_eV": 0.039, "is_clearly_below_other_sorts_of_order": false, "best_other_order_less_best_altermagnet_meV_per_magnetic_atom": 0.0}, "structure": {"cell": {"a": 22.831, "b": 5.464, "c": 5.374}, "sites": [["Sr", "8c", 0.1505, 0.0153, 0], ["Ho", "4a", 0, 0, 0.0024], ["Cu", "8c", 0.0718, 0.5007, 0.0035], ["Ga", "4b", 0.25, 0.5702, 0.9602], ["O", "4b", 0.25, 0.6172, 0.6104], ["O", "8c", 0.0613, 0.2408, 0.2446], ["O", "8c", 0.0636, 0.7592, 0.763], ["O", "8c", 0.1759, 0.0419, 0.5247]], "relaxed_in": "r²SCAN+U (U = 3 eV on Cu)", "starting_structure": "a calculated one from the Materials Project"}, "ground_state": {"method": "r²SCAN+U", "program": "our DFT code", "energy_above_hull_meV_per_atom": 0, "magnetic_order_without_4f_moments": "antiferromagnetic"}, "notes_on_the_results": {"notes": ["In the calculated order, spins are opposed in all of the Cu–Cu pairs at 3.28 Å and in all at 3.83 Å. The real crystal's pattern can be another.", "It is an altermagnet, of d-wave type. No translation or inversion takes one spin's atoms to the other's, but a twofold rotation does. So the two spins' bands are split, with a sign that changes across two surfaces through Γ. Of the orders that were searched, the best that isn't an altermagnet lies within 0.5 meV per Cu of it, which is too close to rank. That compares the best order of each sort on the structure and k-points of the search's rougher runs, and so leaves out what each gains by relaxing. The two oppose about the same shares of the near pairs of spins, so a list of orders by those shares may show them as one. An order that alternates from cell to cell is no altermagnet. For each of the 4 distinct ways to double the cell, the one that is most like this order was also run, with no atom moved from this order's own relaxed structure. The lowest of those, which alternates across the (100) planes, lies within 0.5 meV per Cu of it, which is too close to rank. The energy that is given for the best other order counts the lowest of the doubled cells too.", "The splittings leave out spin–orbit coupling, and are between each band and the same band of the other spin at its k-point. A mean splitting is over a mesh of 251 k-points that is skewed to keep off the planes where symmetry allows no splitting. The largest splitting found in the top 1 eV of the filled states is 0.039 eV, between −0.92 and −0.88 eV from the valence top, at a point near k = (1, 0.13, 0.1). Bands are paired in order of energy, which understates a splitting where they cross. Here k is in the reciprocal axes of the conventional cell."]}, "run_times": {"this_property": ["Our DFT code, r²SCAN+U single point with band energies (26 atoms, 147 k-points, bands at 125 k-points, spin-polarised): 2.1 min on 16 vCPUs (AMD EPYC).", "Our DFT code, r²SCAN+U single point, 5 runs (spin-polarised): from 39 s (26 atoms, 72 k-points) to 98 s (52 atoms, 36 k-points) on 16 vCPUs (AMD EPYC), summing to 6.3 min.", "Together these used 2.2 vCPU-hours."]}}